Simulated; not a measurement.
{"formula": "Mn3Ge", "space_group": "Pm-3m", "property": "lattice thermal conductivity", "of": {"temperature_K": 600}, "method": {"name": "the phonons' Boltzmann equation with three-phonon, four-phonon and isotope scattering but none by electrons or spins, and wave-like tunnelling between branches, on forces from r²SCAN", "program": "The DFT code, phono3py 4.13 and FourPhonon 1.3, with our own scripts for the force constants", "known_error": "In our test on six metals, against the lattice's part in published calculations that have the electrons' scattering, three came within 15% and three were about 2 to 4 times too high, and four carbides and nitrides that we checked for their high values were 4 to 9 times too high."}, "notes": ["The conductivity is a mean over directions, for the perfect lattice as it is at 0 K, whether or not that survives to this temperature.", "The force constants were fitted to the forces in 54 randomly displaced supercells, without the long-range forces of Born charges, which need a gap.", "In r²SCAN the crystal has no gap, or one of under 0.1 eV. Heat that electrons carry, which is most of a good metal's, is left out, and so is their scattering of phonons. In our test, InAs, InSb and black phosphorus, whose calculated gaps are under 0.1 eV, came within 13% of their measured conductivities. Cu, TiC and θ-TaN came within 15% of the lattice's part in published calculations that have that scattering, but W was 4 times as high. Al was about 2 to 3.5 times as high as published even without it. TiN, HfN, TaC and NbC, which were checked for their high values, were 4 to 9 times as high as published lattice parts.", "The strongest bonds set the cubic forces' share, which says little of a loosely held atom.", "The carriers' medians are weighted by the heat that each mode carries, and that of the free path needn't be the product of the other two. These medians follow whichever modes still carry the heat, so more scattering can raise them.", "Branches are counted from the lowest at each wavevector.", "The phonons' mesh has 3,375 wavevectors, and a listed mode's share of the heat is that of all its equivalent wavevectors together. The modes nearest Γ also stand for the longer waves that the mesh misses, so their shares, and those of the lowest frequencies, depend on the mesh. The four-phonon rates are sampled at random, so the lifetime and share of a mode that is scattered mostly that way can be far off.", "Tunnelling between branches is in the conductivity, and is left out of the shares of the heat and of the medians. Tunnelling isn't calculated again for any figure in grains, with one isotope or without four-phonon scattering.", "The grains' walls are taken to scatter every phonon.", "The heat capacity and the diffusivity too are the vibrations' alone.", "The supercells' electrons are smeared by 0.2 eV, which weakens any anomaly that comes from the Fermi surface.", "Wavevectors q are in the reciprocal axes of the conventional cell.", "The remaining notes are on the crystal's structure and ground state.", "A real form can lie above another if it is made at high pressure or temperature. DFT can also misrank two forms, as r²SCAN puts rutile above anatase, and hcp Co above bcc.", "A non-collinear magnetic order, of which none was calculated, may be lower.", "r²SCAN can give a metal moments that are too large, or that the real one lacks, and can choose the wrong order.", "r²SCAN's large moments on Mn made several metals' volumes over 5% too large in our tests."], "caution": "Some of these results are doubtful; see the notes after them.", "values": {"conductivity_W_per_m_K": 8.1, "isotopically_pure_conductivity_W_per_m_K": 8.2, "conductivity_in_100_nm_grains_W_per_m_K": 7.3, "lattice_thermal_diffusivity_mm2_per_s": 2.7, "isochoric_heat_capacity_MJ_per_m3_K": 2.95, "heat_carriers": {"median_free_path_nm": 6.4, "median_speed_km_per_s": 2.4, "median_lifetime_ps": 2.5, "percent_of_heat_capacity_that_carries_half_the_heat": 13}, "frequency_below_which_heat_is_carried_cm-1": {"50%": 143, "90%": 215}, "percent_of_heat_by_frequency_cm-1": {"0 to 25": 2, "25 to 50": 9, "50 to 75": 7, "75 to 100": 8, "100 to 125": 12, "125 to 150": 16, "150 to 175": 15, "175 to 200": 16, "200 to 225": 10, "225 to 250": 4, "over 250": 1}, "percent_of_heat_by_branch": {"1": 16, "2": 16, "3": 20, "4": 6, "5": 5, "6": 5, "7 to 12": 32}, "modes_that_carry_the_most_heat": [{"branch": 3, "at": "q = (1/15, 0, 0)", "equivalent_wavevectors": 6, "frequency_cm-1": 29, "speed_km_per_s": 4.8, "lifetime_ps": 31, "percent_of_heat": 2.2}, {"branch": 3, "at": "q = (1/15, 1/15, 0)", "equivalent_wavevectors": 12, "frequency_cm-1": 45, "speed_km_per_s": 5.3, "lifetime_ps": 11, "percent_of_heat": 1.6}, {"branch": 3, "at": "q = (2/15, 1/15, 0)", "equivalent_wavevectors": 24, "frequency_cm-1": 68, "speed_km_per_s": 4.9, "lifetime_ps": 5.3, "percent_of_heat": 1.1}, {"branch": 1, "at": "q = (2/15, 1/15, 0)", "equivalent_wavevectors": 24, "frequency_cm-1": 38, "speed_km_per_s": 3.1, "lifetime_ps": 10, "percent_of_heat": 0.8}, {"branch": 2, "at": "q = (1/15, 1/15, 0)", "equivalent_wavevectors": 12, "frequency_cm-1": 31, "speed_km_per_s": 3.6, "lifetime_ps": 11, "percent_of_heat": 0.8}, {"branch": 2, "at": "q = (1/15, 0, 0)", "equivalent_wavevectors": 6, "frequency_cm-1": 22, "speed_km_per_s": 3.7, "lifetime_ps": 19, "percent_of_heat": 0.8}, {"branch": 1, "at": "q = (1/15, 0, 0)", "equivalent_wavevectors": 6, "frequency_cm-1": 22, "speed_km_per_s": 3.7, "lifetime_ps": 19, "percent_of_heat": 0.8}, {"branch": 3, "at": "q = (1/5, 2/15, 1/15)", "equivalent_wavevectors": 48, "frequency_cm-1": 111, "speed_km_per_s": 4.3, "lifetime_ps": 2.6, "percent_of_heat": 0.8}], "heat_capacity_weighted_anharmonic_linewidth_percent_of_frequency": 1.7, "cubic_forces_at_classical_thermal_displacements_percent_of_harmonic": 23, "four_phonon_percent_of_heat_carrying_phonons_scattering": 20, "tunnelling_percent_of_conductivity": 4}, "structure": {"cell": {"a": 3.809}, "sites": [["Mn", "3c", 0, 0.5, 0.5], ["Ge", "1a", 0, 0, 0]], "relaxed_in": "r²SCAN", "starting_structure": "a calculated one from the Materials Project"}, "ground_state": {"method": "r²SCAN", "program": "dft", "energy_above_hull_meV_per_atom": 21, "magnetic_order": "antiferromagnetic"}, "notes_on_the_results": {"notes": ["The forces are those of the antiferromagnetic state that was calculated, at 0 K. Its spins then have less symmetry than the crystal, so the fit averages the force constants over their domains, and misses the harmonic forces by 12.3%. Heat that the spins carry is left out, and so is their scattering of phonons. That scattering would lower the lattice's part, above all where the spins are disordered.", "The conductivity would be 33% higher without four-phonon scattering, and 7% lower in the relaxation-time approximation.", "Our own correction for the longest sound waves, which phono3py's mesh samples poorly, gives 3% of the conductivity.", "A separate calculation of its harmonic spectrum, by frozen waves, found no imaginary mode at its own wavevectors.", "The remaining notes are on the crystal's structure and ground state.", "Another structure of this formula, one from our own calculations in space group I4/mmm, lies 15 meV per atom below the crystal.", "In its magnetic order, a distortion strains the crystal by up to 1.4% and shifts atoms by up to 0.07 Å, which is averaged out in the structure that is given."]}, "run_times": {"this_property": ["Drawing of randomly displaced supercells: 1 s on 4 vCPUs (Intel Xeon).", "r²SCAN single point, 58 runs (spin-polarised): from 24 s (32 atoms, 36 k-points) to 1.7 min (40 atoms, 56 k-points) on 16 vCPUs (AMD EPYC), summing to 52 min.", "phono3py and FourPhonon, phonon Boltzmann transport with three-phonon scattering and randomly sampled four-phonon processes, after a fit of force constants to given forces (4 atoms, 3,375 three-phonon q-points): 1.8 min on 16 vCPUs (AMD EPYC).", "Together these used 14 vCPU-hours."]}}